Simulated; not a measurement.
{"property": "formation energy and charge levels of a defect in a 2D semiconductor or insulator", "host": "monolayer PtSe₂ (1T)", "formula": "PtSe2", "defect": "an interstitial of Ru inside the layer", "symbol": "Ru_i", "series": ["Interstitials in monolayer PtSe₂, with what is put in changing", "Monolayers with Ru as an interstitial, with the host changing"], "method": "Plane-wave PAW DFT in our DFT code, on a free-standing monolayer that repeats only in its plane, with no symmetry and no vibrations. r²SCAN+rVV10 made 126 rough relaxations in a cell of 36 sites at one k-point, from different sites, remade bonds, random moves and net spins, and from the lowest neutral shapes among 120 relaxations in a learned potential. The search had no starts from the learned potential PET-MAD. In 3,051 other cases its starts gave a neutral form over 0.1 eV (4% of a typical gap) below the other first starts' in 1.0%, and such a form of another defect in 2.4%. That test covered only neutral states. r²SCAN+rVV10 relaxed the lowest few at each charge in the main cell of 75 sites at Γ, and HSE06, which has no dispersion here, relaxed the lowest few of those, and each charge's shape at the next. r²SCAN+rVV10 also tried HSE06's lowest. rev-vdW-DF2 relaxed only r²SCAN+rVV10's lowest, or failing that HSE06's. Each of these three functionals has its own lattice, which is held. Forces were brought under 0.025 eV/Å. The charges from −2 to +2 were tried. The screened hybrid is a single point on HSE06's structure. It is r²SCAN with a share of exact exchange that follows the sheet's calculated screening, from 6% at short range to 100% at long range. Spin–orbit coupling is only in the values that name it, which are single points with any moment along the normal. Each listed charge's lowest state in the main cell was tested by our DFT code's search for lower electronic states. A charged cell is corrected to a lone defect by our own form of the dielectric-slab correction (after Komsa and others, Phys. Rev. X 4, 031044), with r²SCAN+rVV10's static polarisabilities and the far atoms' potentials.", "lab_check_and_known_error": "This kind missed its lab check for levels, sites and ionisation energies, and passed it for the type of doping. The levels were measured by tunnelling in Mo and W dichalcogenides on substrates, while these sheets are free, and are themselves uncertain by 0.1 to 0.35 eV. With spin–orbit shifts added, HSE06's one-electron levels missed 21 measured depths by 0.30 eV on average (14% of the gap, against a mark of 10%), mostly by being shallower, and ordered 87% of clearly different pairs rightly. Its charge transition levels missed 12 by 0.29 eV (15%), the screened hybrid's by 0.27 (14%), and both ordered only 55% rightly. HSE06 had the measured type of doping in 24 of 26 cases, and the site, shape or spin in 10 of 14, some of them measured on thicker crystals, and two hosts' ionisation energies missed by 3% on average. Before doubtful measurements were set aside those were 25 of 29, 10 of 15 and, for three hosts, 6%. No formation energy was checked against a measurement. In r²SCAN+rVV10, and mostly in Mo and W dichalcogenides, a cell about twice as large moved formation energies and levels by 0.02 eV on average (under 1% of the mean energy or gap), though a shallow carrier's can move by 0.2. In that functional VASP repeated 49 formation energies to 0.02 eV on average (0.7% of their mean size), and 99 levels to under 0.01 eV (0.3% of the gap). In 59 cases from across this kind, a search with three times the starts found an HSE06 state that was over 0.1 eV lower (4% of a typical gap) at 10 of 195 charges, by up to 0.85 eV, though at none in a Mo or W dichalcogenide.", "definitions": "A defect counts as named while its guests stay near their sites and no other atom leaves its own by most of a bond. Other defects of the same atoms, such as swaps, weren't searched in full. Charge transition levels are thermodynamic, between the lowest shapes and spins found at each charge, and include the weakly screened energy of charging a sheet in vacuum. Of the band gaps, only the screened hybrid's and G₀W₀'s have that energy too, so a level just beyond another method's edge (a negative depth) can be inside a free sheet's gap. The screened hybrid's depths can be a few tenths of an eV too large, as its gap is mostly wider than G₀W₀'s and lacks spin–orbit coupling. A substrate or a dielectric would narrow the gap, and make donors and acceptors shallower. A carrier spreads over the cell if its mean weight on the outer half of the atoms is over 60% of that on all. A charge that is only such a carrier isn't counted, and a method that doesn't hold a charge has no value for its levels. A defect that is positive at mid-gap acts as a donor, and one that is negative as an acceptor, while a neutral one may still be a deep trap. There two charges are given where a level lies within 0.1 eV, and a neutral defect's spread carrier counts as given up. The screening length is 2π times the in-plane polarisability. One-electron levels are Kohn–Sham eigenvalues above that method's valence band, aligned by the far atoms with no charge correction. They're among the ten bands on either side of the last filled one, less those that spread over the cell. Without spin or spin–orbit coupling each holds two electrons. HSE06's solid reservoirs have r²SCAN+rVV10's cells, which are scaled to its own minimum unless they hold layers, chains or molecules. In a limit that is rich in one of the host's elements, the monolayer sets the other's, and no further compound is considered. A method in which the monolayer is unstable against its elements has no such limits. Heights count from the bent sheet, and nearest atoms are in Å from the defect's middle, with z along the normal. Moments are Hirshfeld's. A small v is a vacancy.", "notes": ["HSE06 suits metals poorly, so its formation energies that rest on metallic Pt are less sure, though the levels don't rest on that. In HSE06, r²SCAN+rVV10 and rev-vdW-DF2 that metal has a cohesion of about 4.9, 6.1 and 5.9 eV an atom.", "HSE06 suits metals poorly, so its formation energies that rest on metallic Ru are less sure, though the levels don't rest on that. In HSE06, r²SCAN+rVV10 and rev-vdW-DF2 that metal has a cohesion of about 5.3, 6.7 and 7.2 eV an atom.", "In HSE06 and r²SCAN+rVV10 neutral Ru_i is metastable, since the same atoms are lower as another defect, which is described at the end. No barrier between them was calculated, and no other neutral value is of that form.", "Ru_i(+2) fits the model of its charge poorly, so its correction is less sure.", "Ru_i(+1) ended with another shape in rev-vdW-DF2 than it started with.", "Ru_i(-2) is counted, in r²SCAN+rVV10 and the runs that start from it, with another shape. There: One Ru lies 0.98 Å from the sheet's middle plane, with 4 Se at 2.35 (×2), 2.38 and 2.47 Å and 3 Pt at 2.72 Å. Of the host's atoms, these have drawn apart: Pt–Se from 2.51 to 3.78 Å (×2). The sheet bends by 0.2 Å across the cell.", "Ru_i(-2) fits the model of its charge poorly, so its correction is less sure.", "In the screened hybrid the charge -1 is stable over less than 0.15 eV, which is within the method's error."], "host_values": {"lattice_constants_Å": {"HSE06": [3.692], "r²SCAN+rVV10": [3.684], "rev-vdW-DF2": [3.719]}, "bonds_in_HSE06_Å": {"Pt–Se": [2.5]}, "band_gap_eV": {"HSE06": 1.98, "screened hybrid": 2.47, "r²SCAN+rVV10": 1.57, "rev-vdW-DF2": 1.3, "r²SCAN+rVV10 with spin–orbit coupling": 1.4, "G₀W₀ from r²SCAN, on HSE06's structure": 2.35}, "valence_band_from_the_vacuum_eV": {"HSE06": -6.13, "screened hybrid": -6.44, "r²SCAN+rVV10": -5.95, "rev-vdW-DF2": -5.86, "r²SCAN+rVV10 with spin–orbit coupling": -5.75}, "static_screening_length_in_r²SCAN+rVV10_Å": 45.9, "formation_energy_eV_per_formula_unit": {"HSE06": -1.55, "r²SCAN+rVV10": -1.06, "rev-vdW-DF2": -0.88}}, "formation_energy_when_neutral_eV": {"caution": "Some of these results are doubtful; see the notes after them.", "from hcp Ru": {"HSE06": 2.61, "r²SCAN+rVV10": 2.8, "rev-vdW-DF2": 2.65}, "notes_on_the_results": {"caution": ["At the charge 0 the same atoms were 0.3 eV lower as another defect, in HSE06, which isn't counted."]}}, "energy_released_as_the_free_neutral_atom_joins_the_sheet_eV": {"HSE06": 2.66, "r²SCAN+rVV10": 3.87, "rev-vdW-DF2": 4.51}, "charge_with_the_Fermi_level_at_mid_gap": {"HSE06": "0", "screened hybrid": "0", "r²SCAN+rVV10": "0", "rev-vdW-DF2": "0"}, "charges_stable_within_the_gap": {"HSE06": [0], "screened hybrid": [0]}, "charge_transition_levels": [{"transition": "(+2/+1)", "caution": "Some of these results are doubtful; see the notes after them.", "from_the_vacuum_eV": {"HSE06": -6.64, "screened hybrid": -6.72, "r²SCAN+rVV10": -6.74, "rev-vdW-DF2": -6.59, "r²SCAN+rVV10 with spin–orbit coupling": -6.68}, "above_the_valence_band_eV": {"HSE06": -0.5, "screened hybrid": -0.28, "r²SCAN+rVV10": -0.79, "rev-vdW-DF2": -0.73, "r²SCAN+rVV10 with spin–orbit coupling": -0.93}, "below_the_conduction_band_eV": {"HSE06": 2.48, "screened hybrid": 2.75, "r²SCAN+rVV10": 2.36, "rev-vdW-DF2": 2.04, "r²SCAN+rVV10 with spin–orbit coupling": 2.32}, "notes_on_the_results": {"caution": ["At the charge +2 the same atoms were 0.2 eV lower as another defect, in r²SCAN+rVV10's rough search, which isn't counted."]}}, {"transition": "(+1/0)", "caution": "Some of these results are doubtful; see the notes after them.", "from_the_vacuum_eV": {"HSE06": -5.63, "screened hybrid": -5.64, "r²SCAN+rVV10": -5.65, "rev-vdW-DF2": -5.69, "r²SCAN+rVV10 with spin–orbit coupling": -5.63}, "above_the_valence_band_eV": {"HSE06": 0.5, "screened hybrid": 0.8, "r²SCAN+rVV10": 0.3, "rev-vdW-DF2": 0.18, "r²SCAN+rVV10 with spin–orbit coupling": 0.12}, "below_the_conduction_band_eV": {"HSE06": 1.48, "screened hybrid": 1.67, "r²SCAN+rVV10": 1.27, "rev-vdW-DF2": 1.13, "r²SCAN+rVV10 with spin–orbit coupling": 1.27}, "notes_on_the_results": {"caution": ["At the charge 0 the same atoms were 0.3 eV lower as another defect, in HSE06, which isn't counted."]}}, {"transition": "(0/-1)", "caution": "Some of these results are doubtful; see the notes after them.", "from_the_vacuum_eV": {"HSE06": -4.02, "screened hybrid": -4.02, "r²SCAN+rVV10": -3.95, "rev-vdW-DF2": -4.1, "r²SCAN+rVV10 with spin–orbit coupling": -3.97}, "above_the_valence_band_eV": {"r²SCAN+rVV10": 2.0}, "below_the_conduction_band_eV": {"HSE06": -0.13, "screened hybrid": 0.05, "r²SCAN+rVV10": -0.43, "rev-vdW-DF2": -0.46, "r²SCAN+rVV10 with spin–orbit coupling": -0.39}, "notes_on_the_results": {"caution": ["At the charge 0 the same atoms were 0.3 eV lower as another defect, in HSE06, which isn't counted. At the charge -1 the same atoms were 0.8 eV lower as another defect, in HSE06, which isn't counted."]}}, {"transition": "(-1/-2)", "caution": "Some of these results are doubtful; see the notes after them.", "from_the_vacuum_eV": {"HSE06": -3.77, "screened hybrid": -3.77, "r²SCAN+rVV10": -3.73, "rev-vdW-DF2": -3.82, "r²SCAN+rVV10 with spin–orbit coupling": -3.71}, "above_the_valence_band_eV": {"HSE06": 2.36, "screened hybrid": 2.67, "r²SCAN+rVV10": 2.22, "rev-vdW-DF2": 2.04, "r²SCAN+rVV10 with spin–orbit coupling": 2.04}, "below_the_conduction_band_eV": {"HSE06": -0.38, "screened hybrid": -0.2, "r²SCAN+rVV10": -0.65, "rev-vdW-DF2": -0.74, "r²SCAN+rVV10 with spin–orbit coupling": -0.65}, "notes_on_the_results": {"caution": ["At the charge -2, r²SCAN+rVV10 has another shape or spin than HSE06, and rev-vdW-DF2 starts from that. At the charge -2 the carrier is lower when spread over the cell in r²SCAN+rVV10, where a higher state that holds it is counted. At the charge -1 the same atoms were 0.8 eV lower as another defect, in HSE06, which isn't counted."]}}], "agreement_of_the_methods": "HSE06, r²SCAN+rVV10 and rev-vdW-DF2 agree on the sign of the formation energy from the elements, and span 0.19 eV, or 7% of the largest. HSE06, screened hybrid, r²SCAN+rVV10 and rev-vdW-DF2 agree on its charge at mid-gap. From the vacuum, the 4 functionals' (+2/+1) levels span 0.15 eV, or 8% of HSE06's gap. From the vacuum, the 4 functionals' (+1/0) levels span 0.06 eV, or 3% of HSE06's gap. From the vacuum, the 4 functionals' (0/-1) levels span 0.15 eV, or 8% of HSE06's gap. From the vacuum, the 4 functionals' (-1/-2) levels span 0.09 eV, or 5% of HSE06's gap.", "states": [{"charge": 2, "method": "HSE06", "net_spin_μB": 0, "structure": "One Ru lies 1.02 Å from the sheet's middle plane, with 4 Se at 2.33, 2.35 (×2) and 2.43 Å and 3 Pt at 2.74 (×2) and 2.80 Å. Of the host's atoms, these have drawn apart: Pt–Se from 2.50 to 3.81 Å (×2). The sheet bends by 0.2 Å across the cell.", "Bader_charges_e": ["Ru +0.47"], "one_electron_levels_in_the_gap_eV": {"HSE06": ["1.00: empty, 56% on Se, 30% on Pt, 13% on Ru", "1.31: empty, 56% on Se, 31% on Pt, 13% on Ru", "1.57: empty, 53% on Se, 31% on Ru, 17% on Pt", "1.66: empty, 55% on Se, 36% on Pt, 9% on Ru", "1.89: empty, 59% on Se, 36% on Pt, 5% on Ru"], "r²SCAN+rVV10 with spin–orbit coupling": ["0.50 (×2): empty", "0.74 (×2): empty", "0.99 (×2): empty", "1.02 (×2): empty", "1.36 (×2): empty"]}, "charge_correction_eV": 2.99, "nearest_atoms": ["Ru 0.00 0.00 -0.98", "Se -0.47 -0.27 1.28", "Se 1.41 -1.78 -1.60", "Se -0.83 2.11 -1.60", "Se -2.05 -1.18 -1.56", "Pt -0.47 -2.53 -0.05", "Pt -2.43 0.86 -0.05", "Pt 1.69 0.98 1.02", "Se 3.03 1.75 -0.82"], "next_states_found": [{"higher_by_eV": {"HSE06": 0.04}, "net_spin_μB": 0, "structure": "One Pt lies 2.22 Å along the normal and 0.29 Å sideways from a site of Pt, with 3 Se at 2.35 and 2.46 (×2) Å and 1 Ru at 2.72 Å. From it, that site's other neighbours are 3 Se at 3.88 (×2) and 4.87 Å. One Ru lies 0.31 Å along the normal and 0.61 Å sideways from a site of Pt, with 5 Se at 2.32, 2.50 (×3) and 2.52 Å and 3 Pt at 2.72 and 3.14 (×2) Å. The sheet bends by 0.2 Å across the cell. Its moments are opposed (a broken-symmetry state), so this isn't a true gap between multiplets."}, {"higher_by_eV": {"HSE06": 0.16}, "net_spin_μB": 2, "structure": "One Pt lies 2.17 Å along the normal and 0.28 Å sideways from a site of Pt, with 3 Se at 2.35, 2.45 and 2.47 Å and 1 Ru at 2.68 Å. From it, that site's other neighbours are 3 Se at 3.83, 3.89 and 4.78 Å. One Ru lies 0.34 Å along the normal and 0.54 Å sideways from a site of Pt, with 5 Se at 2.33, 2.45, 2.47, 2.55 and 2.62 Å and 3 Pt at 2.68, 3.19 and 3.23 Å. The sheet bends by 0.2 Å across the cell."}]}, {"charge": 1, "method": "HSE06", "net_spin_μB": 1, "structure": "One Pt lies 1.90 Å along the normal and 0.45 Å sideways from a site of Pt, with 3 Se at 2.36, 2.43 and 2.51 Å and 1 Ru at 2.56 Å. From it, that site's other neighbours are 3 Se at 3.53, 3.79 and 4.66 Å. The sheet bends by 0.2 Å across the cell.", "largest_moments_μB": ["Ru 0.82", "Pt -0.10", "Se 0.06"], "Bader_charges_e": ["Pt -0.05", "Ru +0.53"], "one_electron_levels_in_the_gap_eV": {"HSE06": ["0.09: up, filled, 71% on Se, 22% on Pt, 7% on Ru", "1.20: up, empty, 52% on Se, 41% on Pt, 7% on Ru", "1.77: up, empty, 49% on Se, 31% on Pt, 20% on Ru", "0.05: down, filled, 68% on Se, 21% on Pt, 11% on Ru", "0.08: down, filled, 74% on Se, 23% on Pt", "1.18: down, empty, 49% on Se, 28% on Pt, 23% on Ru", "1.40: down, empty, 46% on Se, 29% on Ru, 25% on Pt", "1.89: down, empty, 51% on Se, 34% on Pt, 15% on Ru"], "r²SCAN+rVV10 with spin–orbit coupling": ["0.04: filled", "0.52: empty", "0.65: empty", "0.75: empty", "1.15: empty", "1.23: empty", "1.35 (×2): empty"]}, "charge_correction_eV": 0.74, "nearest_atoms": ["Pt 0.30 -0.34 1.99", "Ru -0.30 0.34 -0.40", "Se 0.12 -1.98 -1.13", "Se 1.88 1.06 -1.16", "Se -2.00 1.23 -1.74", "Se 2.50 -1.18 1.89", "Se -2.00 -0.96 1.50", "Se 0.05 2.09 1.41", "Pt -1.76 3.17 -0.15", "Pt -3.60 0.10 -0.15", "Pt 1.95 3.19 0.11", "Pt -1.73 -3.07 0.12", "Pt 1.97 -3.07 0.22", "Pt 3.83 0.04 0.16", "Se 0.08 -4.16 1.45"], "next_states_found": [{"higher_by_eV": {"HSE06": 0.19}, "net_spin_μB": 3, "structure": "One Pt lies 2.20 Å along the normal and 0.29 Å sideways from a site of Pt, with 3 Se at 2.35 and 2.50 (×2) Å and 1 Ru at 2.63 Å. From it, that site's other neighbours are 3 Se at 3.94 (×2) and 4.66 Å. One Ru lies 0.33 Å along the normal and 0.37 Å sideways from a site of Pt, with 5 Se at 2.35, 2.44 (×2) and 2.65 (×2) Å and 3 Pt at 2.63 and 3.36 (×2) Å. The sheet bends by 0.2 Å across the cell."}, {"higher_by_eV": {"HSE06": 0.3}, "net_spin_μB": 1, "structure": "One Ru lies 1.01 Å from the sheet's middle plane, with 4 Se at 2.35 (×2), 2.38 and 2.49 Å and 3 Pt at 2.72 Å. Of the host's atoms, these have drawn apart: Pt–Se from 2.50 to 3.75 Å (×2). The sheet bends by 0.2 Å across the cell."}]}, {"charge": 0, "method": "HSE06", "net_spin_μB": 0, "structure": "One Pt lies 1.92 Å along the normal and 0.58 Å sideways from a site of Pt, with 3 Se at 2.35, 2.41 and 2.65 Å and 1 Ru at 2.58 Å. From it, that site's other neighbours are 3 Se at 3.39, 3.90 and 4.70 Å. One Ru lies 0.37 Å along the normal and 0.60 Å sideways from a site of Pt, with 5 Se at 2.32, 2.39, 2.43, 2.51 and 3.02 Å and 3 Pt at 2.58, 3.03 and 3.27 Å. The sheet bends by 0.2 Å across the cell.", "Bader_charges_e": ["Pt -0.10", "Ru +0.46"], "one_electron_levels_in_the_gap_eV": {"HSE06": ["0.10: filled, 58% on Se, 27% on Pt, 15% on Ru", "0.17: filled, 70% on Se, 28% on Pt", "0.47: filled, 55% on Se, 26% on Ru, 19% on Pt", "1.55: empty, 47% on Se, 38% on Pt, 15% on Ru", "1.96: empty, 56% on Se, 32% on Pt, 12% on Ru"], "r²SCAN+rVV10 with spin–orbit coupling": ["0.09 (×2): filled", "0.39 (×2): filled", "0.92 (×2): empty", "1.34 (×2): empty"]}, "nearest_atoms": ["Pt -0.55 0.00 -2.03", "Ru 0.55 0.00 0.30", "Se -1.71 -0.79 1.06", "Se -0.01 2.20 1.15", "Se 2.03 -1.06 1.76", "Se -2.25 1.62 -1.85", "Se 1.73 1.19 -1.40", "Se 0.14 -2.28 -1.64", "Pt 3.57 0.16 0.15", "Pt 1.86 -2.99 0.10", "Pt -3.64 0.25 -0.23", "Pt 1.79 3.38 -0.10", "Pt -1.80 -2.98 -0.16", "Se -3.65 -1.92 -1.48", "Pt -1.85 3.40 -0.17"], "next_states_found": [{"higher_by_eV": {"HSE06": 0.54}, "net_spin_μB": 0, "structure": "One Ru lies 1.00 Å from the sheet's middle plane, with 4 Se at 2.35 (×3) and 2.48 Å and 3 Pt at 2.72 Å. Of the host's atoms, these have drawn apart: Pt–Se from 2.50 to 3.75 Å (×2). The sheet bends by 0.2 Å across the cell."}]}, {"charge": -1, "method": "HSE06", "net_spin_μB": 1, "structure": "One Ru lies 0.95 Å from the sheet's middle plane, in a hollow, with 4 Se at 2.36 (×3) and 2.39 Å and 3 Pt at 2.70 and 2.72 (×2) Å. Of the host's atoms, these have drawn apart: Pt–Se from 2.50 to 3.04 Å and Pt–Se from 2.50 to 3.81 Å (×2). The sheet bends by 0.2 Å across the cell.", "largest_moments_μB": ["Se 0.35", "Pt 0.34", "Ru 0.10"], "Bader_charges_e": ["Ru +0.40"], "one_electron_levels_in_the_gap_eV": {"HSE06": ["0.17: up, filled, 73% on Se, 24% on Pt", "1.00: up, filled, 57% on Se, 26% on Pt, 16% on Ru", "1.83: up, empty, 55% on Se, 37% on Pt, 8% on Ru", "0.19: down, filled, 72% on Se, 25% on Pt", "1.00: down, filled, 58% on Se, 28% on Pt, 14% on Ru", "1.90: down, empty, 57% on Se, 38% on Pt, 6% on Ru"], "r²SCAN+rVV10 with spin–orbit coupling": ["0.01: filled", "0.09 (×3): filled", "0.15 (×2): filled", "0.64: filled", "0.74: filled", "0.81: filled", "1.07: empty", "1.21: empty", "1.30: empty", "1.39: empty"]}, "charge_correction_eV": 0.71, "nearest_atoms": ["Ru 0.00 0.00 -0.95", "Se -0.57 -0.33 1.32", "Se 1.39 -1.77 -1.66", "Se -0.84 2.09 -1.66", "Se -1.99 -1.15 -1.60", "Pt 1.59 0.92 1.03", "Pt -2.45 0.86 -0.16", "Pt -0.48 -2.56 -0.17", "Se 2.99 1.73 -0.80"], "next_states_found": [{"higher_by_eV": {"HSE06": 0.31}, "net_spin_μB": 3, "structure": "One Ru lies 1.08 Å from the sheet's middle plane, in a hollow, with 4 Se at 2.35 (×2), 2.38 and 2.40 Å and 3 Pt at 2.73 (×2) and 2.76 Å. Of the host's atoms, these have drawn apart: Pt–Se from 2.50 to 3.09 Å and Pt–Se from 2.50 to 3.76 Å (×2). The sheet bends by 0.2 Å across the cell."}]}, {"charge": -2, "method": "HSE06", "net_spin_μB": 0, "structure": "One Pt lies 1.04 Å along the normal and 0.39 Å sideways from a site of Pt, with 4 Se at 2.38 (×2), 2.45 and 2.51 Å and 1 Ru at 2.71 Å. From it, that site's other neighbours are 2 Se at 3.83 Å. One Ru lies 0.88 Å from the sheet's middle plane, in a hollow, with 4 Se at 2.36 (×3) and 2.38 Å and 3 Pt at 2.72 Å. Of the host's atoms, these have drawn apart: Pt–Se from 2.50 to 3.03 Å and Pt–Se from 2.50 to 3.14 Å. The sheet bends by 0.2 Å across the cell.", "Bader_charges_e": ["Pt -0.06", "Ru +0.38"], "one_electron_levels_in_the_gap_eV": {"HSE06": ["0.17: filled, 70% on Se, 26% on Pt", "0.98: filled, 58% on Se, 28% on Pt, 14% on Ru", "1.78: empty, 55% on Se, 37% on Pt, 8% on Ru"], "r²SCAN+rVV10 with spin–orbit coupling": ["0.01 (×2): filled", "0.12 (×2): filled", "0.17 (×2): filled", "0.23 (×2): filled", "0.74 (×2): filled", "0.93 (×2): filled", "1.26 (×2): empty"]}, "charge_correction_eV": 2.84, "nearest_atoms": ["Pt 0.79 0.46 1.02", "Ru -0.79 -0.46 -0.98", "Se 2.19 1.26 -0.82", "Se -1.64 1.62 -1.70", "Se 0.59 -2.23 -1.72", "Se -1.37 -0.79 1.28", "Se -2.77 -1.60 -1.64", "Se 0.26 2.74 1.43", "Se 2.50 -1.15 1.42", "Pt -1.28 -3.03 -0.23", "Pt -3.25 0.39 -0.18", "Pt 2.28 3.53 0.18", "Pt 4.20 0.20 0.17", "Pt 2.38 -3.02 -0.15", "Pt -1.42 3.57 -0.14"], "next_states_found": [{"higher_by_eV": {"HSE06": 0.2}, "net_spin_μB": 4, "structure": "One Pt lies 1.70 Å along the normal and 0.70 Å sideways from a site of Pt, with 4 Se at 2.39 (×2), 2.57 and 2.64 Å and 1 Ru at 2.67 Å. From it, that site's other neighbours are 3 Se at 3.30 and 4.28 (×2) Å. One Se lies 0.43 Å outwards and 0.99 Å sideways from a site of Se, with 3 Pt at 2.51 (×2) and 2.57 Å. From it, that site's other neighbours are 1 Pt at 3.59 Å. One Ru lies 0.76 Å along the normal and 0.27 Å sideways from a site of Pt, with 4 Se at 2.40 (×2), 2.43 and 2.49 Å and 1 Pt at 2.67 Å. Those two sites are 4.45 Å apart. The sheet bends by 0.2 Å across the cell."}, {"higher_by_eV": {"HSE06": 0.55}, "net_spin_μB": 2, "structure": "One Pt lies 1.48 Å along the normal and 0.55 Å sideways from a site of Pt, with 5 Se at 2.40 (×2), 2.49, 2.57 and 2.99 Å and 1 Ru at 2.96 Å. From it, that site's other neighbours are 2 Se at 4.20 Å. One Se lies 0.32 Å outwards and 0.95 Å sideways from a site of Se, with 2 Pt at 2.48 Å and 1 Ru at 2.62 Å. From it, that site's other neighbours are 1 Pt at 3.46 Å. One Se lies 0.38 Å outwards and 1.16 Å sideways from a site of Se, with 3 Pt at 2.49 (×2) and 2.57 Å. From it, that site's other neighbours are 1 Pt at 3.68 Å. One Ru lies 1.12 Å along the normal and 0.76 Å sideways from a site of Pt, with 5 Se at 2.40 (×2), 2.60 and 2.62 (×2) Å and 3 Pt at 2.96 and 3.12 (×2) Å. The sheet bends by 0.2 Å across the cell. Its moments are opposed (a broken-symmetry state), so this isn't a true gap between multiplets."}]}], "lowest_neutral_shapes_of_the_search": [{"method": "r²SCAN+rVV10, roughly, in the small cell", "above_the_lowest_eV": 0.0, "net_spin_μB": 0, "structure": "One Pt lies 1.89 Å along the normal and 0.55 Å sideways from a site of Pt, with 3 Se at 2.34, 2.41 and 2.59 Å and 1 Ru at 2.59 Å. From it, that site's other neighbours are 3 Se at 3.42, 3.88 and 4.69 Å. One Ru lies 0.44 Å along the normal and 0.59 Å sideways from a site of Pt, with 5 Se at 2.32, 2.41, 2.44, 2.49 and 3.07 Å and 3 Pt at 2.59, 3.06 and 3.25 Å. The sheet bends by 0.1 Å across the cell."}, {"method": "r²SCAN+rVV10, roughly, in the small cell", "above_the_lowest_eV": 0.17, "net_spin_μB": 2, "structure": "One Pt lies 1.88 Å along the normal and 0.57 Å sideways from a site of Pt, with 3 Se at 2.35, 2.40 and 2.71 Å and 1 Ru at 2.50 Å. From it, that site's other neighbours are 3 Se at 3.52, 3.97 and 4.49 Å. One Ru lies 0.46 Å along the normal and 0.33 Å sideways from a site of Pt, with 5 Se at 2.37 (×2), 2.44, 2.55 and 3.17 Å and 1 Pt at 2.50 Å."}, {"method": "r²SCAN+rVV10, roughly, in the small cell", "above_the_lowest_eV": 0.76, "net_spin_μB": 2, "structure": "One Ru lies 1.02 Å from the sheet's middle plane, in a hollow, with 4 Se at 2.34 (×2), 2.37 and 2.53 Å and 3 Pt at 2.71 (×2) and 2.75 Å. Of the host's atoms, these have drawn apart: Pt–Se from 2.51 to 3.75 Å and Pt–Se from 2.51 to 3.77 Å."}, {"method": "r²SCAN+rVV10, roughly, in the small cell", "above_the_lowest_eV": 1.35, "net_spin_μB": 2, "structure": "From it, that site's other neighbours are 3 Se at 3.55, 3.75 and 4.00 Å. One Ru lies 0.20 Å along the normal and 1.34 Å sideways from a site of Pt, with 3 Se at 2.30, 2.38 and 2.48 Å and 3 Pt at 2.53, 2.66 and 2.80 Å. Of the host's atoms, these have drawn apart: Pt–Se from 2.51 to 3.38 Å. The sheet bends by 0.2 Å across the cell."}], "the_same_neutral_atoms_as_another_defect": {"lower_by_eV": {"HSE06": 0.3, "r²SCAN+rVV10": 0.42}, "method": "HSE06", "net_spin_μB": 2, "structure": "One Se lies 2.03 Å outwards from a site of Se, with 1 Ru at 2.18 Å. From it, that site's other neighbours are 3 Pt at 3.99 Å. One Ru lies 0.15 Å inwards from a site of Se, with 1 Se at 2.18 Å and 3 Pt at 2.48 Å."}, "run_times": ["r²SCAN+rVV10 single point in our DFT code (36 atoms): 16 s on 4 vCPUs (AMD EPYC).", "r²SCAN+rVV10 rough relaxations of the search, up to eight in turn, in our DFT code, 28 runs (37 atoms): 90 to 2,089 s each on 4 vCPUs (AMD EPYC 9755).", "relaxations with a learned potential, and not DFT (37 atoms): 3 s on one shared H100.", "r²SCAN+rVV10 single point in our DFT code, 7 runs (75 to 76 atoms): 33 to 212 s each on 16 vCPUs (AMD EPYC, AMD EPYC 9755, Intel Xeon Platinum 8488C).", "r²SCAN+rVV10 relaxation in our DFT code, 17 runs (76 atoms): 113 to 683 s each on 16 vCPUs (AMD EPYC 9755, Intel Xeon 6975P-C).", "HSE06 single point in our DFT code (75 atoms): 15 s on one H200.", "HSE06 relaxation in our DFT code, 26 runs (76 atoms): 12 to 40 s each on one H100.", "r²SCAN+rVV10 search for a lower electronic state in our DFT code, 8 runs (76 atoms): 351 to 828 s each on 16 vCPUs (AMD EPYC 9755, Intel Xeon 6975P-C).", "HSE06 search for a lower electronic state in our DFT code, 7 runs (76 atoms): 28 to 42 s each on one H100.", "screened hybrid single point in our DFT code (75 atoms): 23 s on one H200.", "screened hybrid single point with a search for a lower electronic state in our DFT code, 5 runs (76 atoms): 48 to 105 s each on one H100.", "rev-vdW-DF2 single point in our DFT code (75 atoms): 21 s on 16 vCPUs (AMD EPYC).", "rev-vdW-DF2 relaxation with a search for a lower electronic state in our DFT code, 5 runs (76 atoms): 101 to 405 s each on 16 vCPUs (AMD EPYC 9755).", "r²SCAN+rVV10 spin–orbit single point in our DFT code (75 atoms): 12 s on one H100.", "r²SCAN+rVV10 spin–orbit single point with a search for a lower electronic state in our DFT code, 5 runs (76 atoms): 19 to 38 s each on one H100."]}